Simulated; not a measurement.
{"material": "amorphous B₀.₆La₀.₄O₀.₉₁N₀.₃₉ on monolayer WSe₂", "family": "amorphous insulators on monolayer channels", "design": {"channel": "WSe2", "host": "B", "guest": "La", "share": 0.4, "nitrogen": 0.3}, "what": "one periodic stack of amorphous B₀.₆La₀.₄O₀.₉₁N₀.₃₉ and monolayer WSe₂, with two interfaces", "formula": "La24W12B36H8N24O58Se24", "method": "A stack is periodic, with one perfect trigonal prismatic sheet of 12 formula units between the two faces of a film of the insulator. The film was melted and quenched alone by the learned potential PET-MAD, with every mass set to 25 u, and four hydrogens on each face, which extra anions balance (two H₂O in an oxide). Restraints kept it within 21 Å, the anions apart, and each hydrogen on an anion near its face. That potential, with D3's dispersion, laid the sheet on the film and set the stack's height. Then r²SCAN+rVV10 relaxed its atoms for up to about eight steps at Γ, and r²SCAN at one other k-point lined up the sheet and the film's middle by the potentials at their atoms. The insulator's edges are medians over 6 cells of the glass alone, which PET-MAD quenched and r²SCAN relaxed. They are from PBE0 with 1/ε∞ of exact exchange, in one snapshot of PET-MAD's zero-point and 300 K vibrations. The sheet is cut from the 2H crystal, as r²SCAN+rVV10 relaxes that. Its edges are the free sheet's in HSE06, each moved as spin–orbit coupling moves r²SCAN's. The code is our DFT code, but for the crystal, the spin–orbit shifts and the glass's ε∞, which are VASP's.", "check_against_measurements": {"summary": "This method failed its check, against 20 barriers for holes by photoemission on MoS₂ and WS₂ of one or more layers. A change of insulator was 1.31 eV off (root mean square), where 0.5 was allowed and predicting no change gives 1.28. The values were 1.0 eV off, and the worst, one each of TiO₂ and ZnO, 2.5 eV. Three changes of channel on silica were 0.95 eV off, against 0.57. Six conduction edges by internal photoemission were from 0.4 eV too low to 1.4 eV too high. These figures are from before hydrogen was tethered to the anions in the melt. The channel's gap, which the barrier for electrons subtracts, is unchecked, as are the density, the permittivity and the bonds.", "properties": {}}, "caveats": ["The barriers rest on the dipoles of the film's faces, which the potential and the assumed amount of hydrogen set, and the standard errors leave that out. The potential feels no long-range field, and nothing keeps a film unpolarised. So a stack's barriers are for the film's middle, between faces whose own can differ by 2 eV. An insulator that is grown on a sheet may meet it quite differently, and its screening of the sheet's gap isn't included.", "A stack has a gap if r²SCAN gives it over 0.3 eV at its one k-point. The others are averaged in, and the mean is unsound if they are the majority.", "By our own rule, a cell is partly crystallised if its cations' strongest Bragg peak is over half a perfect crystal's. Glassy ones have 0.15 to 0.4 of it, and some lie between.", "The hybrid's gaps of these glasses can miss those of real films by about 2 eV either way. Silica's is 9.9 eV against a measured 8.9 (Afanas'ev and Stesmans, 2000).", "The quick quench leaves defects in some films, such as molecules of water, or silicon with under four anions."], "this_stack": {"electron_barrier_ev": 1.929, "hole_barrier_ev": 1.333, "r2scan_gap_at_one_k_point_ev": 1.923}, "mean_of_all_stacks": {"electron_barrier_ev": 2.305, "hole_barrier_ev": 0.961, "percent_with_a_gap": 100.0}, "partly_crystallised": false, "strongest_bragg_peak_of_the_cations": 0.151, "closest_pair_across_without_hydrogen": {"atoms": "Se–O", "angstrom": 3.04}, "hydrogens_on_no_anion": 0, "oxygens_with_two_or_more_hydrogens": 0, "quench_ps": 15.6, "structure_from_learned_potential": {"lattice_angstrom": [[11.424, 0.0, 0.0], [-5.712, 9.894, 0.0], [0.0, 0.0, 27.314]], "sites_fractional": [["W", 0.1727, 0.6849, 0.0645], ["Se", 0.841, 0.3544, 0.0047], ["Se", 0.8387, 0.3523, 0.1259], ["W", 0.338, 0.017, 0.0636], ["Se", 0.0057, 0.6843, 0.0035], ["Se", 0.0063, 0.6853, 0.1252], ["W", 0.172, 0.1853, 0.0644], ["Se", 0.8384, 0.852, 0.0035], ["Se", 0.8395, 0.8514, 0.1252], ["W", 0.3393, 0.5186, 0.0647], ["Se", 0.0045, 0.1853, 0.0039], ["Se", 0.0057, 0.1843, 0.1258], ["W", 0.5047, 0.8508, 0.0648], ["Se", 0.1721, 0.5176, 0.0038], ["Se", 0.173, 0.5191, 0.1258], ["W", 0.506, 0.3545, 0.0634], ["Se", 0.1715, 0.0182, 0.0032], ["Se", 0.1724, 0.0178, 0.125], ["W", 0.6715, 0.6845, 0.0646], ["Se", 0.3378, 0.3522, 0.0031], ["Se", 0.3393, 0.3514, 0.1251], ["W", 0.8386, 0.0185, 0.0648], ["Se", 0.5054, 0.685, 0.0036], ["Se", 0.5056, 0.6849, 0.1259], ["W", 0.6743, 0.1862, 0.0642], ["Se", 0.339, 0.8504, 0.0032], ["Se", 0.3385, 0.8525, 0.1254], ["W", 0.8387, 0.5194, 0.0649], ["Se", 0.5068, 0.1855, 0.003], ["Se", 0.506, 0.1871, 0.1223], ["W", 0.0056, 0.851, 0.0642], ["Se", 0.6736, 0.5201, 0.003], ["Se", 0.6714, 0.5183, 0.1256], ["W", 0.006, 0.3521, 0.0653], ["Se", 0.6717, 0.0181, 0.0044], ["Se", 0.6716, 0.0187, 0.1256], ["N", 0.7169, 0.3796, 0.8608], ["B", 0.1861, 0.7872, 0.8051], ["O", 0.7463, 0.8042, 0.2486], ["La", 0.1882, 0.0995, 0.8172], ["N", 0.9834, 0.5928, 0.2992], ["O", 0.6345, 0.1302, 0.8604], ["O", 0.8154, 0.7845, 0.7554], ["O", 0.8535, 0.2844, 0.3192], ["B", 0.2574, 0.6513, 0.4224], ["O", 0.4194, 0.6262, 0.505], ["N", 0.9712, 0.0872, 0.7914], ["O", 0.0871, 0.2134, 0.2603], ["B", 0.2402, 0.1153, 0.5069], ["La", 0.8041, 0.4215, 0.5588], ["B", 0.9945, 0.6812, 0.2655], ["O", 0.4971, 0.555, 0.6085], ["La", 0.1323, 0.2639, 0.6065], ["B", 0.4787, 0.6928, 0.4619], ["N", 0.691, 0.5315, 0.7444], ["O", 0.6771, 0.0539, 0.317], ["O", 0.4286, 0.0849, 0.311], ["O", 0.7347, 0.9975, 0.8949], ["O", 0.6626, 0.2517, 0.7415], ["La", 0.755, 0.4484, 0.3327], ["O", 0.3201, 0.8007, 0.8064], ["B", 0.2197, 0.6897, 0.6848], ["B", 0.2452, 0.0775, 0.6814], ["B", 0.0536, 0.4891, 0.4639], ["O", 0.2104, 0.0349, 0.2784], ["O", 0.6435, 0.2027, 0.604], ["O", 0.1538, 0.8792, 0.8009], ["O", 0.924, 0.8226, 0.65], ["O", 0.2813, 0.9241, 0.432], ["B", 0.236, 0.3309, 0.5116], ["O", 0.9816, 0.198, 0.6828], ["O", 0.5029, 0.9623, 0.6933], ["B", 0.406, 0.6053, 0.2707], ["B", 0.7192, 0.8115, 0.4284], ["N", 0.4285, 0.7442, 0.2719], ["O", 0.9587, 0.4318, 0.7096], ["O", 0.7665, 0.3235, 0.4133], ["N", 0.2971, 0.5745, 0.8193], ["O", 0.9302, 0.833, 0.3392], ["La", 0.2909, 0.8376, 0.5162], ["O", 0.2216, 0.6476, 0.3744], ["O", 0.1122, 0.6419, 0.8107], ["O", 0.0444, 0.3711, 0.4451], ["O", 0.216, 0.9986, 0.5307], ["B", 0.6005, 0.0696, 0.5859], ["La", 0.7966, 0.8897, 0.8391], ["La", 0.7748, 0.2179, 0.6753], ["B", 0.3058, 0.2654, 0.4368], ["N", 0.911, 0.0485, 0.5754], ["N", 0.8282, 0.902, 0.4061], ["B", 0.6662, 0.6762, 0.2571], ["B", 0.5504, 0.4858, 0.2744], ["B", 0.1467, 0.349, 0.4257], ["N", 0.235, 0.3311, 0.4578], ["O", 0.6999, 0.8137, 0.5703], ["N", 0.4684, 0.9821, 0.5705], ["O", 0.2858, 0.4964, 0.282], ["B", 0.432, 0.4459, 0.6412], ["B", 0.9073, 0.9278, 0.3618], ["La", 0.5256, 0.0453, 0.7821], ["La", 0.7247, 0.6295, 0.6601], ["La", 0.4574, 0.3236, 0.7334], ["O", 0.9225, 0.4642, 0.4778], ["N", 0.397, 0.3292, 0.3973], ["N", 0.2811, 0.1376, 0.4564], ["La", 0.4624, 0.898, 0.3592], ["N", 0.5195, 0.5895, 0.2605], ["La", 0.9671, 0.9874, 0.7067], ["B", 0.155, 0.7484, 0.6285], ["La", 0.4243, 0.1812, 0.5858], ["N", 0.2799, 0.8221, 0.6592], ["O", 0.6409, 0.9316, 0.7869], ["B", 0.8566, 0.4456, 0.4298], ["La", 0.985, 0.8713, 0.5728], ["N", 0.7097, 0.0361, 0.5924], ["O", 0.2517, 0.8616, 0.3125], ["La", 0.1498, 0.3839, 0.7264], ["B", 0.2988, 0.4602, 0.8135], ["O", 0.9047, 0.5594, 0.4022], ["B", 0.5183, 0.4327, 0.3919], ["O", 0.4357, 0.1906, 0.812], ["O", 0.46, 0.1074, 0.2272], ["O", 0.4879, 0.3632, 0.2932], ["O", 0.2774, 0.6387, 0.7131], ["O", 0.8084, 0.6316, 0.5653], ["B", 0.7211, 0.2675, 0.8775], ["La", 0.8278, 0.4497, 0.7802], ["B", 0.3009, 0.5674, 0.5375], ["O", 0.8433, 0.465, 0.6455], ["B", 0.5138, 0.1449, 0.2721], ["La", 0.2524, 0.2326, 0.3227], ["O", 0.9148, 0.2717, 0.5892], ["La", 0.9729, 0.9567, 0.2591], ["O", 0.0176, 0.9722, 0.8775], ["B", 0.9403, 0.1835, 0.7937], ["O", 0.1249, 0.7724, 0.5843], ["N", 0.2443, 0.2222, 0.536], ["La", 0.0825, 0.773, 0.3735], ["O", 0.0038, 0.7698, 0.2357], ["O", 0.5918, 0.3686, 0.5386], ["O", 0.139, 0.3285, 0.3766], ["La", 0.5102, 0.7307, 0.7525], ["B", 0.7182, 0.6532, 0.7703], ["O", 0.8068, 0.2407, 0.9066], ["N", 0.2992, 0.3545, 0.7958], ["B", 0.7666, 0.9475, 0.5768], ["O", 0.4019, 0.7181, 0.4284], ["La", 0.0918, 0.4565, 0.3169], ["O", 0.6518, 0.2304, 0.2795], ["N", 0.2115, 0.1017, 0.7281], ["O", 0.5075, 0.3771, 0.6481], ["N", 0.614, 0.7261, 0.4553], ["O", 0.9216, 0.2841, 0.7922], ["La", 0.8186, 0.1318, 0.3945], ["B", 0.2633, 0.0325, 0.4208], ["B", 0.7305, 0.1826, 0.3033], ["B", 0.8549, 0.137, 0.5842], ["O", 0.6964, 0.5677, 0.2682], ["O", 0.6131, 0.754, 0.6806], ["O", 0.6126, 0.0017, 0.4146], ["B", 0.7279, 0.1066, 0.8899], ["N", 0.3143, 0.4063, 0.6701], ["N", 0.1706, 0.6165, 0.4633], ["La", 0.6043, 0.577, 0.5302], ["N", 0.0879, 0.6291, 0.6603], ["La", 0.4933, 0.7854, 0.6187], ["B", 0.3874, 0.9532, 0.6749], ["B", 0.2858, 0.9884, 0.2995], ["O", 0.3717, 0.0682, 0.6759], ["O", 0.2101, 0.0345, 0.3767], ["B", 0.2432, 0.6565, 0.8141], ["N", 0.6363, 0.6556, 0.8114], ["N", 0.2244, 0.4272, 0.5413], ["O", 0.6382, 0.5256, 0.3855], ["O", 0.9567, 0.051, 0.3391], ["O", 0.3016, 0.6636, 0.5673], ["B", 0.9627, 0.5107, 0.6703], ["O", 0.1856, 0.0768, 0.6373], ["H", 0.5114, 0.811, 0.2528], ["H", 0.1286, 0.2637, 0.2308], ["H", 0.5199, 0.1528, 0.2], ["H", 0.3486, 0.7564, 0.2637], ["H", 0.5047, 0.2552, 0.8343], ["H", 0.5747, 0.5645, 0.8273], ["H", 0.7648, 0.4612, 0.8834], ["H", 0.0307, 0.9531, 0.9109]]}, "structure_after_r2scan": {"lattice_angstrom": [[11.424, 0.0, 0.0], [-5.712, 9.894, 0.0], [0.0, 0.0, 27.314]], "sites_fractional": [["W", 0.1842, 0.7465, 0.0658], ["Se", 0.8507, 0.4139, 0.0055], ["Se", 0.8515, 0.4145, 0.1278], ["W", 0.351, 0.0797, 0.0663], ["Se", 0.0172, 0.7465, 0.0046], ["Se", 0.0182, 0.7466, 0.1268], ["W", 0.1842, 0.2469, 0.0662], ["Se", 0.8505, 0.9135, 0.0054], ["Se", 0.8525, 0.914, 0.1277], ["W", 0.3512, 0.58, 0.0665], ["Se", 0.0168, 0.2465, 0.0051], ["Se", 0.0182, 0.2473, 0.1277], ["W", 0.5165, 0.9122, 0.0671], ["Se", 0.1844, 0.5793, 0.0051], ["Se", 0.1843, 0.5806, 0.1275], ["W", 0.5176, 0.4145, 0.0661], ["Se", 0.1847, 0.0803, 0.005], ["Se", 0.1843, 0.0799, 0.1275], ["W", 0.6844, 0.7469, 0.0669], ["Se", 0.3507, 0.4137, 0.005], ["Se", 0.3509, 0.4133, 0.1276], ["W", 0.8514, 0.0803, 0.0666], ["Se", 0.5181, 0.7472, 0.0056], ["Se", 0.5174, 0.746, 0.1283], ["W", 0.6846, 0.2475, 0.0667], ["Se", 0.3519, 0.9135, 0.0051], ["Se", 0.3486, 0.9117, 0.1275], ["W", 0.8509, 0.5805, 0.0663], ["Se", 0.5184, 0.247, 0.0051], ["Se", 0.5169, 0.2486, 0.1269], ["W", 0.0179, 0.9132, 0.066], ["Se", 0.6844, 0.5811, 0.0052], ["Se", 0.6843, 0.5801, 0.1278], ["W", 0.0174, 0.4135, 0.0664], ["Se", 0.6828, 0.0789, 0.0066], ["Se", 0.6844, 0.0799, 0.1279], ["N", 0.7001, 0.3669, 0.8608], ["B", 0.2179, 0.7835, 0.8052], ["O", 0.7566, 0.7973, 0.2456], ["La", 0.1836, 0.085, 0.8119], ["N", 0.9873, 0.5746, 0.3003], ["O", 0.6383, 0.1229, 0.8601], ["O", 0.8042, 0.7676, 0.7555], ["O", 0.8636, 0.2684, 0.3204], ["B", 0.2601, 0.6356, 0.4205], ["O", 0.4175, 0.6408, 0.5096], ["N", 0.963, 0.0798, 0.7911], ["O", 0.0968, 0.2081, 0.2667], ["B", 0.2288, 0.0964, 0.5032], ["La", 0.7908, 0.404, 0.5575], ["B", 0.9973, 0.6655, 0.2676], ["O", 0.4838, 0.5454, 0.6108], ["La", 0.1152, 0.2442, 0.6021], ["B", 0.4772, 0.686, 0.4642], ["N", 0.6726, 0.5156, 0.7435], ["O", 0.6818, 0.0391, 0.3192], ["O", 0.437, 0.0728, 0.3065], ["O", 0.751, 0.0059, 0.8975], ["O", 0.6419, 0.2351, 0.7405], ["La", 0.7603, 0.4343, 0.3323], ["O", 0.33, 0.7583, 0.8098], ["B", 0.208, 0.6737, 0.6855], ["B", 0.2237, 0.0562, 0.6779], ["B", 0.0569, 0.4692, 0.4616], ["O", 0.2201, 0.0261, 0.2758], ["O", 0.6281, 0.1856, 0.6023], ["O", 0.2341, 0.9028, 0.7985], ["O", 0.9068, 0.8069, 0.6485], ["O", 0.2829, 0.91, 0.4306], ["B", 0.2432, 0.3209, 0.5097], ["O", 0.9584, 0.1783, 0.6807], ["O", 0.4889, 0.9525, 0.6946], ["B", 0.4197, 0.5998, 0.2682], ["B", 0.7188, 0.7927, 0.433], ["N", 0.4474, 0.7399, 0.2727], ["O", 0.9435, 0.4147, 0.7101], ["O", 0.7677, 0.3099, 0.4104], ["N", 0.2303, 0.508, 0.8199], ["O", 0.9373, 0.8212, 0.3442], ["La", 0.2764, 0.8171, 0.5171], ["O", 0.2258, 0.6316, 0.3722], ["O", 0.1113, 0.647, 0.8105], ["O", 0.0555, 0.3551, 0.4415], ["O", 0.191, 0.9731, 0.5248], ["B", 0.5853, 0.0516, 0.5853], ["La", 0.7879, 0.8795, 0.8392], ["La", 0.7585, 0.2009, 0.674], ["B", 0.325, 0.2602, 0.4365], ["N", 0.8927, 0.029, 0.5725], ["N", 0.8331, 0.8834, 0.4131], ["B", 0.6784, 0.6686, 0.2545], ["B", 0.567, 0.4795, 0.2716], ["B", 0.1659, 0.3427, 0.4232], ["N", 0.2569, 0.3305, 0.4561], ["O", 0.683, 0.7928, 0.5752], ["N", 0.4529, 0.9639, 0.5696], ["O", 0.2955, 0.4919, 0.2756], ["B", 0.4137, 0.4288, 0.6397], ["B", 0.907, 0.91, 0.3676], ["La", 0.5102, 0.0245, 0.7846], ["La", 0.7084, 0.6158, 0.659], ["La", 0.4537, 0.2995, 0.7297], ["O", 0.9238, 0.438, 0.4763], ["N", 0.4217, 0.322, 0.3984], ["N", 0.2871, 0.1269, 0.4548], ["La", 0.4667, 0.8862, 0.3605], ["N", 0.5324, 0.5809, 0.2587], ["La", 0.944, 0.9695, 0.7052], ["B", 0.1409, 0.7329, 0.6296], ["La", 0.4078, 0.1621, 0.5834], ["N", 0.2662, 0.8069, 0.6602], ["O", 0.6249, 0.9076, 0.7888], ["B", 0.8575, 0.4294, 0.4294], ["La", 0.9681, 0.8527, 0.5706], ["N", 0.6935, 0.0181, 0.5935], ["O", 0.2573, 0.85, 0.3114], ["La", 0.1357, 0.3626, 0.7239], ["B", 0.2781, 0.4256, 0.8111], ["O", 0.9021, 0.5476, 0.4045], ["B", 0.5322, 0.4366, 0.389], ["O", 0.4309, 0.1785, 0.8126], ["O", 0.4861, 0.0856, 0.2227], ["O", 0.5076, 0.3556, 0.2899], ["O", 0.2678, 0.6234, 0.7136], ["O", 0.7916, 0.6121, 0.5636], ["B", 0.7107, 0.2598, 0.8789], ["La", 0.8098, 0.4305, 0.7786], ["B", 0.2951, 0.5582, 0.539], ["O", 0.8314, 0.4487, 0.6446], ["B", 0.5279, 0.1274, 0.2692], ["La", 0.2795, 0.2283, 0.3215], ["O", 0.8984, 0.2541, 0.5852], ["La", 0.9776, 0.9463, 0.2664], ["O", 0.0106, 0.9268, 0.8673], ["B", 0.9193, 0.1669, 0.7935], ["O", 0.1108, 0.7583, 0.5854], ["N", 0.2338, 0.2024, 0.5334], ["La", 0.089, 0.7549, 0.3741], ["O", 0.0065, 0.7587, 0.24], ["O", 0.5774, 0.3502, 0.5376], ["O", 0.1644, 0.3237, 0.374], ["La", 0.4952, 0.7023, 0.7559], ["B", 0.7071, 0.6372, 0.7714], ["O", 0.793, 0.2396, 0.9124], ["N", 0.3062, 0.3415, 0.7883], ["B", 0.7497, 0.9277, 0.578], ["O", 0.4036, 0.7029, 0.427], ["La", 0.1017, 0.4382, 0.3143], ["O", 0.664, 0.2159, 0.279], ["N", 0.1855, 0.0752, 0.7249], ["O", 0.4895, 0.36, 0.6448], ["N", 0.6092, 0.7076, 0.4587], ["O", 0.8856, 0.2576, 0.7918], ["La", 0.8232, 0.1149, 0.3977], ["B", 0.2719, 0.023, 0.4191], ["B", 0.7401, 0.1683, 0.3049], ["B", 0.838, 0.1186, 0.582], ["O", 0.7119, 0.5624, 0.2651], ["O", 0.5964, 0.7392, 0.6837], ["O", 0.6163, 0.9828, 0.4168], ["B", 0.7318, 0.108, 0.8924], ["N", 0.2902, 0.3816, 0.6654], ["N", 0.1691, 0.5996, 0.4603], ["La", 0.5827, 0.5542, 0.532], ["N", 0.0758, 0.6124, 0.661], ["La", 0.4764, 0.7669, 0.6209], ["B", 0.3724, 0.9393, 0.6754], ["B", 0.2926, 0.9761, 0.2972], ["O", 0.3538, 0.0532, 0.6736], ["O", 0.2288, 0.0311, 0.3736], ["B", 0.2208, 0.6209, 0.815], ["N", 0.6342, 0.6411, 0.815], ["N", 0.2358, 0.4179, 0.5398], ["O", 0.6447, 0.5339, 0.3759], ["O", 0.947, 0.0309, 0.3443], ["O", 0.2766, 0.6394, 0.5708], ["B", 0.9498, 0.4942, 0.6704], ["O", 0.1682, 0.0587, 0.6335], ["H", 0.5362, 0.8092, 0.2572], ["H", 0.1405, 0.2576, 0.2373], ["H", 0.5609, 0.1243, 0.2001], ["H", 0.3719, 0.7575, 0.2627], ["H", 0.5005, 0.2508, 0.8326], ["H", 0.5741, 0.5488, 0.8303], ["H", 0.7418, 0.4495, 0.883], ["H", 0.0274, 0.8928, 0.8971]]}, "definitions": "The barrier for holes is the channel's valence edge less the insulator's, and that for electrons is the insulator's conduction edge less the channel's. By our own rule, the glass's valence edge passes over one filled level for every 20 anions, which in oxides usually puts it 0.2 to 0.7 eV under the highest, and with nitrogen can put it further. Its conduction edge passes over up to as many empty levels that are spread over fewer than ten atoms.", "run_times": ["r²SCAN and HSE06 on the channel in our DFT code, 2 runs (3 to 12 atoms): 24 to 45 s each on 16 vCPUs (AMD EPYC, Intel Xeon).", "melt, quench and vibrations of the glass with PET-MAD, 6 runs (115 atoms): 1,435 to 3,580 s each on 4 vCPUs (AMD EPYC, Intel Xeon).", "r²SCAN relaxation of the glass in our DFT code, 6 runs (115 atoms): 233 to 1,239 s each on 16 vCPUs (AMD EPYC, Intel Xeon).", "levels of the glass in our DFT code, once with HSE06 and twice with dielectric-dependent PBE0, 6 runs (115 atoms): 185 to 329 s each on 16 vCPUs (AMD EPYC).", "melt and quench of the film with PET-MAD, 16 runs (150 atoms): 1,401 to 4,315 s each on 4 vCPUs (AMD EPYC, Intel Xeon).", "relaxation of the sheet on the film with PET-MAD and D3, 16 runs (186 atoms): 376 to 852 s each on 4 vCPUs (AMD EPYC, Intel Xeon).", "r²SCAN+rVV10 relaxation of the stack in our DFT code, 16 runs (186 atoms): 89 to 483 s each on 16 vCPUs (AMD EPYC, Intel Xeon)."]}